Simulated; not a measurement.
{"formula": "MoAuAl2", "space_group": "P4/mmm", "property": "Bader charges", "method": {"name": "r²SCAN, with Bader's analysis of the density", "program": "our DFT code", "known_error": "In our tests on over 100 crystals, our DFT code's and VASP's mean charges of an element differed by 0.01 e in the median, and by about 0.3 e at most, in perchlorates, where our DFT code's match a calculation with all the electrons."}, "notes": ["A Bader charge is not an oxidation state: in a salt it's usually smaller, and in an alloy it also counts how the atoms share the space.", "Our own script averages the atoms' charges, and gives any maximum of the density on a bond between two like atoms of a non-metal or metalloid to those atoms.", "Electrons between the atoms, as in an electride, count as an atom's unless the density has a maximum there.", "The values leave out spin–orbit coupling.", "The remaining notes are on the crystal's structure and ground state.", "r²SCAN can give a metal moments that are too large, or that the real one lacks, and can choose the wrong order."], "values": {"mean_charges_e": {"Mo": -1.02, "Au": -2.05, "Al": 1.54}, "mean_basin_volumes_Å3": {"Mo": 21.2, "Au": 24.3, "Al": 7.7}}, "structure": {"cell": {"a": 4.17, "c": 3.503}, "sites": [["Mo", "1a", 0, 0, 0], ["Au", "1c", 0.5, 0.5, 0], ["Al", "2e", 0, 0.5, 0.5]], "relaxed_in": "r²SCAN", "starting_structure": "a calculated one from the Alexandria database"}, "ground_state": {"method": "r²SCAN", "program": "our DFT code", "energy_above_hull_meV_per_atom": 58, "magnetic_order": "antiferromagnetic"}, "run_times": {"this_property": ["Our DFT code, r²SCAN single point with Bader charges (8 atoms, 1,694 k-points, spin-polarised): 39 s on 16 vCPUs (Intel Xeon)."]}}